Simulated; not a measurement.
{"formula": "Se2O5", "space_group": "P2_1/c", "property": "Bader charges", "method": {"name": "r²SCAN+rVV10, with Bader's analysis of the density", "program": "our DFT code", "known_error": "In our tests on over 100 crystals, our DFT code's and VASP's mean charges of an element differed by 0.01 e in the median, and by about 0.3 e at most, in perchlorates, where our DFT code's match a calculation with all the electrons."}, "notes": ["Sites are numbered by element in the order of the structure's list, and are given only where an element's atoms differ by 0.05 e or more.", "A Bader charge is not an oxidation state: in a salt it's usually smaller, and in an alloy it also counts how the atoms share the space.", "Our own script averages the atoms' charges, and gives any maximum of the density on a bond between two like atoms of a non-metal or metalloid to those atoms.", "The remaining notes are on the crystal's structure and ground state.", "The gap in r²SCAN+rVV10 is typically 20 to 30% too narrow, by our tests."], "caution": "The crystal's structure or ground state is in some doubt; see the notes after the results.", "values": {"mean_charges_e": {"Se": 2.52, "O": -1.01}, "charges_of_unlike_sites_e": {"Se1": 2.92, "Se2": 2.13}, "mean_basin_volumes_Å3": {"Se": 11.1, "O": 16.4}}, "structure": {"cell": {"a": 4.495, "b": 6.957, "c": 13.589, "beta": 92.35}, "sites": [["Se", "4e", 0.0015, 0.2033, 0.1291], ["Se", "4e", 0.1482, 0.2483, 0.8618], ["O", "4e", 0.2082, 0.6098, 0.8776], ["O", "4e", 0.2073, 0.1541, 0.0384], ["O", "4e", 0.2063, 0.7566, 0.6408], ["O", "4e", 0.2331, 0.5167, 0.3446], ["O", "4e", 0.2475, 0.2103, 0.2294]], "relaxed_in": "r²SCAN+rVV10", "starting_structure": "a measured one from the Crystallography Open Database"}, "ground_state": {"method": "r²SCAN+rVV10", "program": "our DFT code", "energy_above_hull_meV_per_atom": 81, "magnetic_order": "none"}, "notes_on_the_results": {"notes": ["The remaining notes are on the crystal's structure and ground state.", "Learned potentials relaxed some other structures of this formula and put them higher, and DFT didn't calculate them, so one may still be lower."]}, "run_times": {"this_property": ["Our DFT code, r²SCAN+rVV10 single point with Bader charges (28 atoms, 96 k-points): 13 s on 16 vCPUs (AMD EPYC)."]}}